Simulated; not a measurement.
{"formula": "ScTiRhIr", "space_group": "F-43m", "property": "optical response and colour of a metal", "method": {"name": "r²SCAN", "program": "dft", "known_error": "In our tests on 21 metals, its reflectance near 633 nm missed the measured one by 4 percentage points in the median, but by 19 to 28 in copper, TiN and AuAl₂, and in an earlier test by 38 in VN."}, "notes": ["The spectrum is that of independent particles, without local fields or spin–orbit coupling. The free electrons' damping isn't calculated, but taken as 0.1 eV. The transitions between bands are smeared by 0.1 eV, and their lifetimes, which would smooth peaks and dips, are left out.", "A reflectance is a flat surface's at normal incidence, and the colour is that of its mirror reflection in daylight. They and ε are means over polarisations. The film is free-standing and has that mean ε, and the sunlight is AM1.5G. The sphere is far smaller than the wavelength, and a value for a range is a mean over photon energy. The dip is the lowest clear local minimum from 390 to 750 nm, and its place is only rough.", "The lowest plasmon is taken as the first energy at which ε₁ rises through zero with an ε₂ under 2, or under 5 if that zero is sharp. The strongest peak of energy loss can lie far higher. Over 8 eV ε₁ often grazes zero, so the plasmon can be many eV wide, and another zero could have counted. Its energy hasn't been tested against measurement."], "structure": {"cell": {"a": 6.304}, "sites": [["Sc", "4a", 0, 0, 0], ["Ti", "4b", 0.5, 0.5, 0.5], ["Rh", "4c", 0.25, 0.25, 0.25], ["Ir", "4d", 0.75, 0.75, 0.75]], "relaxed_in": "r²SCAN", "starting_structure": "a calculated one from the Alexandria database"}, "values": {"unscreened_plasma_energy_of_free_electrons_eV": 4.69, "lowest_plasmon_eV": 11.46, "interband_onset_eV": null, "reflectance_percent": {"450 nm": 41, "550 nm": 43, "633 nm": 49, "650 nm": 50}, "permittivity_at_633_nm": {"ε1": -0.12, "ε2": 15}, "dip_in_reflectance": {"wavelength_nm": 490, "reflectance_percent": 39}, "interband_ε2": {"0.5 eV": 83, "0.75 eV": 41, "1 eV": 26, "1.25 eV": 22, "1.5 eV": 20, "2 eV": 14, "3 eV": 15, "5 eV": 14}, "plasmonic_quality_−ε1/ε2_at_633_nm": 0.01, "colour_CIELAB": {"L*": 72, "a*": 5, "b*": 3, "C*": 6}, "sunlight_absorbed_by_an_opaque_piece_percent": 43, "daylight_through_a_10_nm_film_percent": 33, "absorption_of_a_small_sphere_in_water_um2_per_um3": {"400 to 700 nm": 14, "700 to 1350 nm": 6.4}, "mean_interband_ε2_from_800_to_2500_nm": 33}, "ground_state": {"method": "r²SCAN", "program": "dft", "energy_above_hull_meV_per_atom": 60, "magnetic_order": "none"}, "notes_on_the_results": {"notes": ["The mean ε₁ first rises through zero at 1.97 eV, but with an ε₂ of 15 that is too damped to count as a plasmon. The lowest zero that is sharp, or has little loss, is the plasmon at 11.46 eV.", "Up to 8 eV, the mean ε₂ of the transitions between bands has a local peak of 22 at 3.7 eV. It is already over 1 at 0.3 eV, the lowest energy that is looked at, so no onset is given. A clear window, in which it stays under 1 just above the plasmon, is looked for only where the plasmon lies under 5 eV.", "Between 0.5 and 5 eV, a small sphere of it in water absorbs with its most prominent peak at 2.28 eV, where its cross-section for each volume is 16 μm² per μm³ and ε is 2.8 + 12i. By 5 eV that cross-section has risen further, to 38. The sphere's plasmon needs ε₁ near −3.5 and a small ε₂."]}, "run_times": {"this_property": ["r²SCAN single point with independent-particle optics (4 atoms, 1,024 k-points, 71 bands, k·p interpolation between the k-points): 25 s on 4 vCPUs (Intel Xeon)."]}}